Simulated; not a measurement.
{"formula": "SrCuAgSn2", "space_group": "I-4m2", "property": "orbital make-up of the electronic states", "method": {"name": "r²SCAN, with Löwdin's projections of the states", "program": "our DFT code", "known_error": "In our tests on 61 crystals, our DFT code and VASP agreed within 0.05 eV on a centre and 1 point on a share nine times in ten, but another choice of orbitals often changes a share by 10 to 60% of itself, and typically moves a centre by 0.1 eV, or by 0.3 for an early metal's d and 0.7 for a metal's p."}, "notes": ["Our DFT code projects the states on free atoms' orbitals, made orthogonal by Löwdin's method, and our own script averages over energy, so counts and shares are approximate.", "A shell's centre is the mean energy of the middle 80% of its filled states, over all its element's atoms, and its marks are the means around their 10% and 90% points. Its count includes its share of the bonds, so a formally empty shell has one too.", "Energies are from the Fermi level, and states are counted down to −12 eV, or −17 for Sn 5s and Sn 5p. A shell may have gaps between its marks, so its centre is a mean and needn't be a level. Weight in a distant band can pull a mark far out, and the centre too.", "Densities of states are of both spins, and are converged to about 5%, except beside narrow peaks and in dips. Those at the Fermi level are averaged over about 0.1 eV, so beside a steep edge they take in its tail.", "The rest of the states lies in shells that aren't named, such as most elements' outer s, or in no orbital, as between the atoms. Most metals' empty p shells aren't projected on, so their neighbours' counts and shares take in part of that weight.", "The empty d shell of Sr is projected on for the shares, and not for the counts.", "The d shell of Sr is wide enough to take in part of the neighbours' states, so its weight at the Fermi level can be too high.", "These states are calculated without spin–orbit coupling, which would split Sn 5p."], "values": {"filled_shells": {"Cu 3d": {"electrons_per_atom": 9.8, "centre_eV": -2.88, "lower_mark_eV": -3.3, "upper_mark_eV": -2.1}, "Ag 4d": {"electrons_per_atom": 9.8, "centre_eV": -5.31, "lower_mark_eV": -5.9, "upper_mark_eV": -4.2}, "Sn 5s": {"electrons_per_atom": 1.6, "centre_eV": -7.5, "lower_mark_eV": -9.2, "upper_mark_eV": -2.4}, "Sn 5p": {"electrons_per_atom": 3.4, "centre_eV": -2.5, "lower_mark_eV": -5.7, "upper_mark_eV": -0.5}}, "states_at_the_fermi_level_per_eV_per_atom": 0.32, "mean_states_per_eV_per_atom_in_ranges_from_the_fermi_level": {"−1.5 to 0 eV": 0.49, "−0.3 to 0 eV": 0.35, "0 to 0.3 eV": 0.31, "0 to 1.5 eV": 0.24}, "shares_at_the_fermi_level_percent": {"Sn 5p": 55, "Sr 4d": 19, "Cu 3d": 7, "Sn 5s": 5, "Ag 4d": 4, "the rest": 9}, "states_at_the_fermi_level_per_eV_per_atom_of_its_element": {"Sr 4d": 0.29, "Cu 3d": 0.11, "Ag 4d": 0.066, "Sn 5s": 0.043, "Sn 5p": 0.44}}, "structure": {"cell": {"a": 4.629, "c": 11.285}, "sites": [["Sr", "2a", 0, 0, 0], ["Cu", "2c", 0, 0.5, 0.25], ["Ag", "2d", 0, 0.5, 0.75], ["Sn", "4e", 0, 0, 0.3733]], "relaxed_in": "r²SCAN", "starting_structure": "a calculated one from the Alexandria database"}, "ground_state": {"method": "r²SCAN", "program": "our DFT code", "energy_above_hull_meV_per_atom": 41, "magnetic_order": "none"}, "notes_on_the_results": {"notes": ["Within 1.5 eV of the Fermi level the density of states, per eV and atom and averaged over about 0.1 eV, is highest (0.62) at −1.00 eV. Within 1.5 eV of the Fermi level it is lowest (0.14) at +1.30 eV."]}, "run_times": {"this_property": ["Our DFT code, r²SCAN single point with density of states, 2 runs (5 atoms, 8×8×8 k-mesh, 15×15×15 k-mesh for the density of states): 56 to 57 s each on 4 vCPUs (AMD EPYC).", "Of these, the runs added for the analysis of the shells (methods run: r²SCAN) used 3.7 vCPU-minutes.", "Of these, the runs added for the analysis of the Fermi level (methods run: r²SCAN) used 3.8 vCPU-minutes.", "A calculation may also rest on runs that weren't added for it."]}}